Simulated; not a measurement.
{"formula": "Na2CuMgBr5", "space_group": "Cmc2_1", "property": "effective masses", "method": {"name": "r²SCAN+rVV10 without spin–orbit coupling or phonons, as the bare bands' conductivity masses, averaged over each edge's carriers at 300 K", "program": "The DFT code and BoltzTraP2 26.3.1", "known_error": "We have no test on bands as narrow as its holes', whose masses depend strongly on the functional, and whose real carriers often hop as small polarons, while in our tests the electrons' masses of 12 semiconductors were 8% off HSE06's."}, "notes": ["A carrier's mass is the harmonic mean over directions.", "The distance to the next band is the least at one k-point, among the states within 0.1 eV of the edge.", "Values are capped at 50 mₑ. A heavier mass is only rough, and the interpolation's noise can make it far too light.", "The remaining notes are on the crystal's structure and ground state.", "r²SCAN binds monovalent Cu in halides too weakly against divalent Cu and the metal, by 0.3 to 0.5 eV for each Cu atom in our tests against measurement. So it makes the real CuCl, CuBr and CuI unstable, and halides with less Cu too stable.", "r²SCAN+rVV10 puts Cu's and Ag's filled d levels too high, so such a compound's gap is typically 1 to 2 eV too narrow, and can close."], "values": {"electron_mass_mₑ": 0.3, "electron_masses_by_direction_mₑ": {"along a": 0.29, "along c": 0.29, "along b": 0.32}, "electron_density_of_states_mass_mₑ": 0.3, "effective_density_of_conduction_states_at_300_K_per_cm3": 4e+18, "conduction_bottom_at": "Γ", "distance_to_the_next_conduction_band_eV": 1.21, "hole_mass_mₑ": 3.5, "hole_masses_by_direction_mₑ": {"along a": 1.6, "along c": 4.4, "along b": "over 50"}, "hole_density_of_states_mass_mₑ": 4.7, "effective_density_of_valence_states_at_300_K_per_cm3": 2.5e+20, "valence_top_at": "Γ", "distance_to_the_next_valence_band_eV": 0.0}, "structure": {"cell": {"a": 3.95, "b": 17.254, "c": 13.154}, "sites": [["Na", "4a", 0, 0.0966, 0], ["Na", "4a", 0, 0.1233, 0.3381], ["Cu", "4a", 0, 0.4423, 0.2353], ["Mg", "4a", 0, 0.2137, 0.6379], ["Br", "4a", 0, 0.0591, 0.6289], ["Br", "4a", 0, 0.2794, 0.9979], ["Br", "4a", 0, 0.2947, 0.2783], ["Br", "4a", 0, 0.3649, 0.6589], ["Br", "4a", 0, 0.4978, 0.8965]], "relaxed_in": "r²SCAN+rVV10", "starting_structure": "a calculated one from the Alexandria database"}, "ground_state": {"method": "r²SCAN+rVV10", "program": "dft", "energy_above_hull_meV_per_atom": 43, "magnetic_order": "none"}, "notes_on_the_results": {"notes": ["Holes, whose edge lies at Γ: 1.60 mₑ along a, 4.43 along c and 980 along b, with a harmonic mean of 3.52. Their density-of-states mass, with all bands and valleys, is 4.67 mₑ. At the edge's own wavevector, the next band lies 0.12 eV lower. Among the states within 0.1 eV of the edge, that vertical distance falls to zero."]}, "run_times": {"this_property": ["r²SCAN+rVV10 single point with band energies, 6 runs (18 atoms, 24 k-points): from 13 s (bands at 34 k-points) to 84 s (bands at 320 k-points) on 16 vCPUs (Intel Xeon), summing to 3.8 min.", "BoltzTraP2, band interpolation and Boltzmann transport (18 atoms, 5 bands, 240 irreducible k-points): 7 s on 4 vCPUs (AMD EPYC).", "Together these used 62 vCPU-minutes."]}}